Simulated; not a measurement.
{"formula": "MoRh2Pt4", "space_group": "C2/m", "property": "plasma frequency and Fermi velocity", "method": {"name": "r²SCAN", "program": "The DFT code and BoltzTraP2 26.3.1", "known_error": "In our tests on 28 metals, its plasma frequencies missed the measured ones by 13% in the median and were mostly too high, most of all in the magnets Fe and FeSn, at 1.7 and 2.6 times the measured."}, "notes": ["BoltzTraP2 interpolated the bands from 4193 irreducible k-points. The sums over the Fermi surface are at 300 K, without spin–orbit coupling. The plasma frequency is Drude's, unscreened. All electrons are taken to have one mean free path λ, which isn't calculated. Correlations that make electrons heavier are left out."], "values": {"plasma_frequency_eV": 4.25, "rms_fermi_velocity_1e5_m_per_s": 3.53, "resistivity_times_mean_free_path_1e-16_ohm_m2": 10.8, "lowest_plasma_frequency_eV": 3.99, "highest_plasma_frequency_eV": 4.5, "resistivity_times_mean_free_path_along_best_axis_1e-16_ohm_m2": 9.85, "resistivity_times_mean_free_path_along_worst_axis_1e-16_ohm_m2": 12.8}, "structure": {"cell": {"a": 8.71, "b": 3.873, "c": 6.212, "beta": 98.69}, "sites": [["Mo", "2a", 0, 0, 0], ["Rh", "4i", 0.2883, 0, 0.8712], ["Pt", "4i", 0.1475, 0, 0.4198], ["Pt", "4i", 0.4337, 0, 0.2815]], "relaxed_in": "r²SCAN", "starting_structure": "a calculated one from the Alexandria database"}, "ground_state": {"method": "r²SCAN", "program": "dft", "energy_above_hull_meV_per_atom": 25, "magnetic_order": "none"}, "notes_on_the_results": {"notes": ["The plasma frequency is 4.50 eV at 11° from [10−1], 4.23 along b and 3.99 at 21° from the normal to the ab plane, with a root mean square of 4.25. On their own k-mesh, these sums have 0.82 states per eV and atom at the Fermi level.", "The resistivity times λ is 9.85 × 10⁻¹⁶ Ω m² at 13° from a, 10.3 along b and 12.8 at 13° from the normal to the ab plane, with a harmonic mean of 10.8."]}, "run_times": {"this_property": ["r²SCAN single point with band energies, 10 runs (7 atoms, 480 k-points): from 9 s (bands at 216 k-points) to 24 s (bands at 320 k-points) on 16 vCPUs (AMD EPYC), summing to 2.4 min.", "BoltzTraP2, band interpolation and Boltzmann transport, 3 runs (7 atoms, 6 bands): from 4 s (573 irreducible k-points) to 10 s (1,513 irreducible k-points) on 4 vCPUs (Intel Xeon), summing to 19 s.", "BoltzTraP2, band interpolation and Boltzmann transport (7 atoms, 6 bands, 4,193 irreducible k-points): 63 s on 32 vCPUs (AMD EPYC).", "Together these used 74 vCPU-minutes."]}}